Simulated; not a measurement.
{"formula": "Ti3WRh2", "space_group": "P4/mmm", "property": "optical response and colour of a metal", "method": {"name": "r²SCAN", "program": "dft", "known_error": "In our tests on 21 metals, its reflectance near 633 nm missed the measured one by 4 percentage points in the median, but by 19 to 28 in copper, TiN and AuAl₂, and in an earlier test by 38 in VN."}, "notes": ["The spectrum is that of independent particles, without local fields or spin–orbit coupling. The free electrons' damping isn't calculated, but taken as 0.1 eV. The transitions between bands are smeared by 0.1 eV, and their lifetimes, which would smooth peaks and dips, are left out.", "A reflectance is a flat surface's at normal incidence, and the colour is that of its mirror reflection in daylight. They and ε are means over polarisations. The film is free-standing and has that mean ε, and the sunlight is AM1.5G. The sphere is far smaller than the wavelength, and a value for a range is a mean over photon energy. The dip is the lowest clear local minimum from 390 to 750 nm, and its place is only rough.", "The lowest plasmon is taken as the first energy at which ε₁ rises through zero with an ε₂ under 2, or under 5 if that zero is sharp. The strongest peak of energy loss can lie far higher. Over 8 eV ε₁ often grazes zero, so the plasmon can be many eV wide, and another zero could have counted. Its energy hasn't been tested against measurement."], "structure": {"cell": {"a": 3.12, "c": 9.312}, "sites": [["Ti", "1a", 0, 0, 0], ["Ti", "2g", 0, 0, 0.335], ["W", "1d", 0.5, 0.5, 0.5], ["Rh", "2h", 0.5, 0.5, 0.1588]], "relaxed_in": "r²SCAN", "starting_structure": "a calculated one from the Alexandria database"}, "values": {"unscreened_plasma_energy_of_free_electrons_eV": 4.13, "least_unscreened_plasma_energy_over_polarisations_eV": 3.16, "polarisation_of_plasmon_and_onset": "across c", "lowest_plasmon_eV": 12.21, "interband_onset_eV": null, "reflectance_percent": {"450 nm": 48, "550 nm": 54, "633 nm": 60, "650 nm": 61}, "permittivity_at_633_nm": {"ε1": -3.7, "ε2": 25}, "dip_in_reflectance": {"wavelength_nm": 430, "reflectance_percent": 46}, "interband_ε2": {"0.5 eV": 59, "0.75 eV": 60, "1 eV": 45, "1.25 eV": 43, "1.5 eV": 40, "2 eV": 24, "3 eV": 18, "5 eV": 12}, "plasmonic_quality_−ε1/ε2_at_633_nm": 0.15, "colour_CIELAB": {"L*": 79, "a*": 0, "b*": 6, "C*": 6}, "sunlight_absorbed_by_an_opaque_piece_percent": 39, "daylight_through_a_10_nm_film_percent": 19, "width_of_hyperbolic_range_eV": 0.0, "absorption_of_a_small_sphere_in_water_um2_per_um3": {"400 to 700 nm": 12, "700 to 1350 nm": 3.5}, "mean_interband_ε2_from_800_to_2500_nm": 49}, "ground_state": {"method": "r²SCAN", "program": "dft", "energy_above_hull_meV_per_atom": 27, "magnetic_order": "none"}, "notes_on_the_results": {"notes": ["The free electrons' plasma energy is 4.13 eV (4.5 across c and 3.2 along c). The plasmon is given for light polarised across c, where the crystal conducts best. That polarisation's ε₁ first rises through zero at 0.67 eV, but with an ε₂ of 69 that is too damped to count as a plasmon. The lowest zero that is sharp, or has little loss, is the plasmon at 12.21 eV.", "Up to 8 eV, the mean ε₂ of the transitions between bands has a local peak of 23 at 3.7 eV. For light polarised across c, the ε₂ of the transitions between bands is already over 1 at 0.3 eV, the lowest energy that is looked at, so no onset is given. A clear window, in which it stays under 1 just above the plasmon, is looked for only where the plasmon lies under 5 eV.", "At 633 nm, depending on the polarisation, it reflects 58% across c and 64% along c, a contrast of 6 points.", "The absorption of a small sphere of it in water has no strong, clear peak between 0.5 and 5 eV, but rises to 41 μm² per μm³ by 5 eV. The sphere's plasmon needs ε₁ near −3.5 and a small ε₂.", "From 0.74 eV to 1.60 eV, ε₁ is negative for one polarisation and positive for another, and that is the widest of several such stretches. But to count as hyperbolic it has to be larger in size than ε₂ in both, and no such range is 0.05 eV wide. Within that stretch it comes nearest at 0.92 eV, where ε is −12 + 55i across c and 19 + 46i along c."]}, "run_times": {"this_property": ["r²SCAN single point with independent-particle optics (6 atoms, 726 k-points, 363-point k-mesh for the optics, 103 bands, k·p interpolation between the k-points): 56 s on 4 vCPUs (AMD EPYC)."]}}